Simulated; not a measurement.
{"formula": "ZnB12O14(OH)10", "space_group": "P2_1/c", "property": "relaxed structure and ground state", "method": {"name": "BEEF-vdW", "program": "VASP 6.6.1", "in_general": "The crystal is relaxed with density functional theory in VASP, a plane-wave PAW code, using BEEF-vdW, a nonlocal van der Waals functional that was trained on molecules, solids and surfaces, with spin. DFT starts from a learned potential's guess (PET-MAD or PET-OMat) where that lies near the starting structure, and from the starting structure too where the guess goes far. A few collinear magnetic orders are tried wherever a moment survives, and the relaxation keeps the starting symmetry unless such an order lowers it. All this is at 0 K, for perfectly ordered crystals, without zero-point energy, spin–orbit coupling or a Hubbard U. VASP gives the energies, forces and stresses, and our own optimiser moves the atoms and the cell, with the stress corrected for the finite cutoff."}, "values": {"volume_Å3_per_atom": 9.4, "density_g_per_cm3": 2.22, "formation_energy_eV_per_atom": -1.891, "band_gap_eV": 5.84, "least_direct_gap_eV": 5.84, "magnetic_order": "none"}, "structure": {"cell": {"a": 11.798, "b": 8.69, "c": 8.824, "beta": 102.47}, "sites": [["Zn", "2a", 0, 0, 0], ["H", "4e", 0.1815, 0.1214, 0.3562], ["H", "4e", 0.2104, 0.6362, 0.5079], ["H", "4e", 0.2677, 0.5898, 0.0655], ["H", "4e", 0.3209, 0.2248, 0.6965], ["H", "4e", 0.4142, 0.0932, 0.9235], ["B", "4e", 0.0222, 0.2516, 0.7545], ["B", "4e", 0.0829, 0.5128, 0.2051], ["B", "4e", 0.146, 0.2043, 0.5622], ["B", "4e", 0.282, 0.0405, 0.1422], ["B", "4e", 0.3502, 0.5941, 0.8954], ["B", "4e", 0.471, 0.5911, 0.7099], ["O", "4e", 0.0117, 0.0839, 0.7708], ["O", "4e", 0.0533, 0.21, 0.1067], ["O", "4e", 0.0781, 0.6688, 0.2205], ["O", "4e", 0.13, 0.201, 0.3878], ["O", "4e", 0.1572, 0.4517, 0.1206], ["O", "4e", 0.1874, 0.5332, 0.5294], ["O", "4e", 0.2635, 0.215, 0.1198], ["O", "4e", 0.2747, 0.0065, 0.3035], ["O", "4e", 0.3302, 0.6458, 0.0341], ["O", "4e", 0.3948, 0.0026, 0.1121], ["O", "4e", 0.4247, 0.1326, 0.8239], ["O", "4e", 0.4482, 0.8549, 0.3482]], "relaxed_in": "BEEF-vdW", "starting_structure": "a measured one from the Crystallography Open Database", "before_relaxation": {"space_group": "P2_1/c", "cell": {"a": 11.562, "b": 8.581, "c": 8.677, "beta": 102.61}, "sites": [["Zn", "2a", 0, 0, 0], ["H", "4e", 0.1726, 0.133, 0.361], ["H", "4e", 0.201, 0.619, 0.493], ["H", "4e", 0.2822, 0.594, 0.0649], ["H", "4e", 0.3103, 0.233, 0.683], ["H", "4e", 0.4172, 0.1012, 0.911], ["B", "4e", 0.0218, 0.2497, 0.7535], ["B", "4e", 0.0848, 0.5156, 0.2047], ["B", "4e", 0.147, 0.2046, 0.5599], ["B", "4e", 0.2821, 0.0395, 0.1416], ["B", "4e", 0.3512, 0.5973, 0.8976], ["B", "4e", 0.4724, 0.596, 0.7087], ["O", "4e", 0.0118, 0.0806, 0.7706], ["O", "4e", 0.0515, 0.2113, 0.1034], ["O", "4e", 0.0814, 0.6727, 0.2213], ["O", "4e", 0.1302, 0.2005, 0.3848], ["O", "4e", 0.1601, 0.4531, 0.1195], ["O", "4e", 0.1858, 0.5353, 0.5293], ["O", "4e", 0.2643, 0.2136, 0.1195], ["O", "4e", 0.2756, 0.0048, 0.3054], ["O", "4e", 0.3314, 0.6498, 0.037], ["O", "4e", 0.3965, 0.0004, 0.111], ["O", "4e", 0.4225, 0.1394, 0.8262], ["O", "4e", 0.4498, 0.8497, 0.3487]]}}, "measured": ["The calculation began from the structure of COD 1562654 (Yang et al., Journal of Solid State Chemistry, 2013, doi:10.1016/j.jssc.2013.02.017)."], "notes_on_the_results": {"notes": ["Relaxed ZnB₁₂O₁₄(OH)₁₀: space group P2_1/c, 94 atoms in the primitive cell, 9.40 Å³ per atom, 2.22 g/cm³", "Neighbours: Zn has 6 O (2 at 2.09, 2 at 2.18 and 2 at 2.19 Å) [ZnO₆ octahedron, angles 82 to 98°]. H1 and H4 have 1 O at 1.00 Å, and face 1 O at 1.63 to 1.68 Å (O–H···O 174 to 176°). H2 has 1 O at 0.97 Å, and faces 1 O at 2.35 Å (O–H···O 157°). H3 and H5 have 1 O at 0.97 to 0.98 Å, and face 1 O at 1.90 to 1.91 Å (O–H···O 171 to 176°). B1, B3 and B4 have 4 O at 1.43 to 1.59 Å. B2, B5 and B6 have 3 O at 1.36 to 1.40 Å. O1 and O2 have 2 B at 1.40 to 1.47 Å (118 to 119° apart) and 1 Zn at 2.09 to 2.18 Å. O3, O5, O8, O10 and O12 have 2 B at 1.36 to 1.47 Å (119 to 123° apart). O4 and O7 have 1 H at 1.00 Å and 2 B at 1.51 to 1.59 Å (B–O–B 126 to 131°). O6 has 1 H at 0.97 Å, 1 B at 1.47 Å and 1 Zn at 2.19 Å (B–O–Zn 128°). O9 and O11 have 1 H at 0.97 to 0.98 Å and 1 B at 1.37 to 1.38 Å.", "The strongest bonds, judged by their lengths, form layers, and the shortest contact between those is H–O at 1.68 Å. Between atoms other than H it is O–O at 2.67 Å.", "DFT ends in this structure both from the starting structure and from a learned potential's guess.", "Formation energy: −1.891 eV per atom, from hcp Zn (space group P6_3/mmc), H₂ molecules, α-rhombohedral B (space group R-3m) and O₂ molecules.", "Magnetism: no moments survive from a start with parallel spins.", "Band gap (BEEF-vdW): 5.84 eV, direct, at Γ."]}, "run_times": {"this_calculation": ["The learned potential PET-MAD, first guess at the structure, which DFT may not use (94 atoms): 59 s on 4 vCPUs (AMD EPYC).", "VASP, BEEF-vdW single point, 2 runs (94 atoms, 8 k-points, spin-polarised, light settings): 9.8 to 11 min each on 32 vCPUs (AMD EPYC).", "The learned potential PET-OMat, finite-difference Hessian to precondition DFT's relaxation, 3 runs (94 atoms): 45 to 66 s each on 4 vCPUs (AMD EPYC), summing to 2.6 min.", "VASP, BEEF-vdW relaxation, 3 runs (94 atoms): from 45 min (4 k-points, 14 steps) to 61 min (8 k-points, 8 steps) on 32 vCPUs (AMD EPYC), summing to 2.5 h.", "VASP, BEEF-vdW single point with band energies (94 atoms, 12 k-points, bands at 54 k-points): 50 min on 32 vCPUs (AMD EPYC).", "Together these used 120 vCPU-hours."]}}